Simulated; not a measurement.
{"what": "Modifying a surface, as before an etch: added S, on bare Ir(111)", "coverage": "3 S atoms in the cell, which is 3.9 per nm², or 1/4 for each (1×1) cell of the unreconstructed face", "series": "The coverage changes, through 1, 3, 4, 6, 9 and 12 in the cell.", "method": "Plane-wave PAW DFT in our DFT code, with a smooth cutoff centred on 570 eV, a shifted 4×4 mesh, a dipole correction, and Gaussian smearing of 0.2 eV, extrapolated to zero. Slabs and gases were relaxed in r²SCAN+rVV10. RPBE and rev-vdW-DF2 are single points on the r²SCAN+rVV10 structures and lattice, and of those only rev-vdW-DF2 has dispersion. The cell keeps the untreated lattice, so a modified layer can be strained. Energies have no zero-point, thermal or spin–orbit terms, and none is a barrier. Each slab's energy had a search for lower electronic states, spin-polarised ones included. Each gas is the lowest of a few shapes, in each functional's own lowest spin, which needn't be the measured ground state.", "starting_surface": "Ir₆₀, over 76.4 Å². The slab was cut from the bulk crystal, with 5 atomic layers. The lowest 2 are held at the bulk's places.", "search": "Basin hopping with short anneals, on the learned potentials PET-MAD-XS and PET-MAD-S (1.6), which have no spin, tried 7,618 structures, with the added atoms on the surface, in its bonds and beneath it. The lowest structures with other added elements were also tried here, first on a learned potential. The surface's own atoms could move, but none was added or lost. A structure didn't count if a molecule had come off, if two like added atoms had bonded, if one lay among the held atoms, or if it stood over 6 Å above the starting top. DFT calculated 16 of them and relaxed 8, with PET-MAD-S choosing the optimiser's steps. DFT ranked them without spin, apart from the few that had a search for lower states. The lowest in this cell needn't be the real surface's form, nor one that it can reach.", "known_errors": "This kind's check against measurements passed for structures, and missed for energies and levels. In r²SCAN+rVV10, 25 bond lengths of adatoms on metals, Si and Ge were off by a mean 1.3% (0.03 Å), and the commonest site was right in all 30 layers, though for I on Ni(100) the lowest structure was a rebuilt one, and not the measured overlayer. It overbound H, O, Cl and I on metals by a mean 12% of the bond to the free atom (0.41 eV in 14 cases, against a mark of 8%), and by 28% in the four with a halogen. On those 14, rev-vdW-DF2 erred by 12% and RPBE by 5%. They take the lowest calculated coverage, which can be below the measured one. In r²SCAN+rVV10, eight changes of a work function, ionisation energy or electron affinity were off by a mean 38% (0.51 eV, against a mark of 25%), and 11 of 12 measured signs were right. The largest error was 87% (2.6 eV), for O on diamond, where the search found a rebuilt layer that the real surface needn't have. Against nine measured enthalpies of reactions among main-group gases, the bare electronic energies were off by a mean 2% (0.16 eV) in r²SCAN+rVV10, 8% in RPBE, 5% in rev-vdW-DF2 and 2% in HSE06. Against four of tungsten's fluorides, which also lack spin–orbit coupling, r²SCAN+rVV10 overbound by a mean 7% (0.9 eV). Removal energies haven't been checked against measurements, and aren't etch rates. They can jump by several eV between coverages, with how well the hole heals. Of about 1,600 whose remaining atoms another calculation also reached, a fifth were over 10% lower with the rest in its lowest known form. RPBE's removal energies can be far below the others'. In one test each on Si, TiN and HfO₂, relaxing the slabs in RPBE at its own volume raised them by 1, 5 and 19% (up to 0.65 eV), which closed under a fifth of that difference. A second search, twice as hard and from another seed, ended over 0.05 eV a cell above or below the first in 3 of 78 plain overlayers, and in 33 of 76 rebuilt layers. Those 33 differed by a median 3% of the mean reaction energy (0.04 eV), and four by over 10%. On the same structures and one k-point, VASP differed from our DFT code by a mean 0.7% in both 173 reaction energies (0.01 eV) and 100 removal energies (0.03 eV).", "lowest_structure_in_r²SCAN+rVV10": "The added atoms lie on the surface, and break none of its back bonds.", "reaction_energies_eV (negative is downhill)": [{"reaction": "1/2 S₂(g) → S(surface)", "mean_from_the_starting_surface": {"r²SCAN+rVV10": -3.27, "RPBE": -2.48, "rev-vdW-DF2": -3.03}, "methods_on_its_sign": "they agree", "mean_from_1_to_3_in_the_cell": {"r²SCAN+rVV10": -3.23, "RPBE": -2.44, "rev-vdW-DF2": -3.0}}, {"reaction": "S(g) → S(surface)", "mean_from_the_starting_surface": {"r²SCAN+rVV10": -5.69, "RPBE": -4.82, "rev-vdW-DF2": -5.5}, "methods_on_its_sign": "they agree"}, {"reaction": "H₂S(g) → S(surface) + H₂(g)", "mean_from_the_starting_surface": {"r²SCAN+rVV10": -2.45, "RPBE": -1.72, "rev-vdW-DF2": -2.27}, "methods_on_its_sign": "they agree"}], "taking_off_an_atom": {"about": "The energy to take one atom of the surface into the gas, alone or with ligands from within 5 Å. PET-MAD-S ranked up to 12 unlike atoms that have enough within that reach, mostly with only their own and the nearest others, and DFT relaxed what the easiest of those left behind. That had no further search, so each value is an upper bound on its reaction's energy in this cell. A lone atom was taken from a modified site. Bonds and moves are net changes, since a like atom can drop into the hole. Only these products were tried.", "from_this_surface": [{"leaves_as": "Ir(g)", "its_unpaired_electrons_in_r²SCAN+rVV10": 3, "energy_eV": {"r²SCAN+rVV10": 9.46, "RPBE": 8.03, "rev-vdW-DF2": 9.4}, "methods_on_the_sign": "they agree", "bonds_cut": {"Ir–Ir": 9, "Ir–S": 1}, "atoms_tried": 2, "largest_move_of_the_rest_Å": 0.13}], "from_the_starting_surface": [{"leaves_as": "Ir(g)", "its_unpaired_electrons_in_r²SCAN+rVV10": 3, "energy_eV": {"r²SCAN+rVV10": 9.39, "RPBE": 8.04, "rev-vdW-DF2": 9.35}, "methods_on_the_sign": "they agree", "bonds_cut": {"Ir–Ir": 9}, "atoms_tried": 1, "largest_move_of_the_rest_Å": 0.05}]}, "the_modified_layer": {"about": "All in r²SCAN+rVV10, as means over each group. For the surface's own atoms, two numbers are the values before and after the modification. Bonds are judged by distance. A back bond joins two of the starting surface's atoms, other than H and terminal groups, and counts as broken once it's 25% longer or another atom has gone into it. ICOHP (more negative for a stronger covalent bond, and not a bond energy) and the bond order ICOBI come from our DFT code's own, still provisional projection, and compare only between bonds of the same elements. Bader's charges are left out where their basins are in doubt. Löwdin's depend on the projection, and show only trends.", "added_atoms": [{"atoms": "3 S, bonded to 3 Ir, in an fcc hollow", "height_over_those_Å": 1.68, "Bader_charge_e": -0.26, "Löwdin_charge_e": -0.11, "S–Ir": {"length_Å": 2.3, "ICOHP_eV": -3.4, "ICOBI": 0.55}}], "lowest_and_highest_added_atom_over_the_starting_top_Å": [1.72, 1.72], "mean_distance_to_the_nearest_like_added_atom_Å": {"S": 4.7}, "the_surface's_atoms": [{"atoms": "9 Ir, bonded to 1 S of the added atoms", "rise_Å": 0.04, "Bader_charge_e": [-0.07, 0.06], "change_of_Löwdin_charge_e": 0.08, "back_bonds_an_atom": {"before": 9.0, "kept": 9.0}, "kept_back_bonds": {"to": "Ir", "length_Å": [2.699, 2.716], "ICOHP_eV": [-1.53, -1.4], "ICOBI": [0.277, 0.246]}}], "broken_back_bonds_in_the_cell": 0}, "levels_eV": {"work_function_before_and_after": {"r²SCAN+rVV10": [5.65, 5.24], "RPBE": [5.36, 4.96], "rev-vdW-DF2": [5.77, 5.26]}, "its_change": {"r²SCAN+rVV10": -0.41, "RPBE": -0.4, "rev-vdW-DF2": -0.5}}, "other_structures": {"others_that_r²SCAN+rVV10_relaxed_to_within_0.01_to_0.2_eV_a_cell": 4, "some_with_other_sites_or_bonds (which needn't be the next lowest)": [{"r²SCAN+rVV10_energy_above_this_one_eV_a_cell": 0.2, "added_atoms": "2 S bonded to 3 Ir, in an hcp hollow; 1 S bonded to 3 Ir, in an fcc hollow. Broken bonds of the surface's own: 0."}, {"r²SCAN+rVV10_energy_above_this_one_eV_a_cell": 1.3, "added_atoms": "3 S bonded to 3 Ir. Broken bonds of the surface's own: 36. New ones: 36."}]}, "structure": {"about": "Relaxed in r²SCAN+rVV10, in Cartesian Å, and without its 36 deepest atoms.", "cell": [[9.391, 0.0, 0.0], [-4.695, 8.133, 0.0], [0.0, 0.0, 28.0]], "added": ["S 0.02 2.71 12.52", "S 2.34 6.80 12.52", "S -2.36 6.76 12.52"], "others": ["Ir 6.24 5.39 10.85", "Ir 1.61 2.71 10.85", "Ir 6.24 0.04 10.85", "Ir 3.90 6.77 10.84", "Ir -0.78 4.06 10.84", "Ir 1.57 5.43 10.84", "Ir -0.78 1.37 10.84", "Ir -0.79 6.78 10.84", "Ir -3.12 8.13 10.84", "Ir 3.93 1.39 10.78", "Ir 3.93 4.03 10.78", "Ir 6.22 2.71 10.78", "Ir 0.78 4.07 8.63", "Ir 7.83 0.00 8.63", "Ir 0.78 1.35 8.63", "Ir 0.78 6.78 8.63", "Ir 5.48 6.78 8.63", "Ir -1.56 5.42 8.63", "Ir -1.57 8.13 8.62", "Ir -1.56 2.71 8.62", "Ir 3.13 5.43 8.62", "Ir 5.48 4.07 8.62", "Ir 5.48 1.35 8.62", "Ir 3.13 2.71 8.62"]}, "run_times": ["r²SCAN+rVV10 relaxation of the starting surface in our DFT code, with other functionals' single points (60 atoms): 1,848 s on 16 vCPUs (AMD EPYC).", "r²SCAN+rVV10 relaxations of a gas in our DFT code, with other functionals' single points, 5 runs (1 to 3 atoms): 29 to 1,211 s each on 8 vCPUs (AMD EPYC).", "relaxations with the treatment undone, on the learned potential PET-MAD-S (1.6): 75 s on 32 vCPUs (Intel Xeon).", "r²SCAN+rVV10 relaxations of the surfaces that products leave behind, in our DFT code, with other functionals' single points, 2 runs (59 to 62 atoms): 1,747 to 2,224 s each on 32 vCPUs (AMD EPYC 9755, Intel Xeon).", "basin hopping on the learned potentials PET-MAD-XS and PET-MAD-S (1.6), 2 runs (63 atoms): 566 to 575 s each on 16 vCPUs (Intel Xeon).", "r²SCAN+rVV10 relaxations of a coverage's candidates in our DFT code, with other functionals' single points (63 atoms): 2,971 s on 32 vCPUs (AMD EPYC).", "relaxations with a learned potential, and not DFT (63 atoms): 1 s on one shared H100."]}